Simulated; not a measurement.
{"material": "amorphous Al₂Zr₂O₇ on monolayer MoTe₂", "family": "amorphous insulators on monolayer channels", "design": {"channel": "MoTe2", "host": "Zr", "guest": "Al", "share": 0.5, "nitrogen": 0}, "what": "band alignment of amorphous Al₂Zr₂O₇ and monolayer MoTe₂, as the mean of 16 stacks", "method": "A stack is periodic, with one perfect trigonal prismatic sheet of 12 formula units between the two faces of a film of the insulator. The film was melted and quenched alone by the learned potential PET-MAD, with every mass set to 25 u, and four hydrogens on each face, which extra anions balance (two H₂O in an oxide). Restraints kept it within 21 Å, the anions apart, and each hydrogen on an anion near its face. That potential, with D3's dispersion, laid the sheet on the film and set the stack's height. Then r²SCAN+rVV10 relaxed its atoms for up to about eight steps at Γ, and r²SCAN at one other k-point lined up the sheet and the film's middle by the potentials at their atoms. The insulator's edges are medians over 6 cells of the glass alone, which PET-MAD quenched and r²SCAN relaxed. They are from PBE0 with 1/ε∞ of exact exchange, in one snapshot of PET-MAD's zero-point and 300 K vibrations. The sheet is cut from the 2H crystal, as r²SCAN+rVV10 relaxes that. Its edges are the free sheet's in HSE06, each moved as spin–orbit coupling moves r²SCAN's. The code is our DFT code, but for the crystal, the spin–orbit shifts and the glass's ε∞, which are VASP's. The optical permittivity is from r²SCAN in VASP.", "check_against_measurements": {"summary": "This method failed its check, against 20 barriers for holes by photoemission on MoS₂ and WS₂ of one or more layers. A change of insulator was 1.31 eV off (root mean square), where 0.5 was allowed and predicting no change gives 1.28. The values were 1.0 eV off, and the worst, one each of TiO₂ and ZnO, 2.5 eV. Three changes of channel on silica were 0.95 eV off, against 0.57. Six conduction edges by internal photoemission were from 0.4 eV too low to 1.4 eV too high. These figures are from before hydrogen was tethered to the anions in the melt. The channel's gap, which the barrier for electrons subtracts, is unchecked, as are the density, the permittivity and the bonds.", "properties": {}}, "caveats": ["The barriers rest on the dipoles of the film's faces, which the potential and the assumed amount of hydrogen set, and the standard errors leave that out. The potential feels no long-range field, and nothing keeps a film unpolarised. So a stack's barriers are for the film's middle, between faces whose own can differ by 2 eV. An insulator that is grown on a sheet may meet it quite differently, and its screening of the sheet's gap isn't included.", "A stack has a gap if r²SCAN gives it over 0.3 eV at its one k-point. The others are averaged in, and the mean is unsound if they are the majority.", "By our own rule, a cell is partly crystallised if its cations' strongest Bragg peak is over half a perfect crystal's. Glassy ones have 0.15 to 0.4 of it, and some lie between.", "The hybrid's gaps of these glasses can miss those of real films by about 2 eV either way. Silica's is 9.9 eV against a measured 8.9 (Afanas'ev and Stesmans, 2000).", "The quick quench leaves defects in some films, such as molecules of water, or silicon with under four anions."], "percent_of_stacks_with_a_gap": 100.0, "channel_gap_ev": 1.373, "values": {"electron_barrier_ev": 1.435, "hole_barrier_ev": 3.525, "insulator_gap_ev": 6.333, "density_g_cm3": 4.207, "optical_permittivity": 3.596}, "standard_errors_of_sampling": {"electron_barrier_ev": 0.108, "hole_barrier_ev": 0.082, "insulator_gap_ev": 0.062, "density_g_cm3": 0.048, "optical_permittivity": 0.042}, "standard_deviation_between_stacks_ev": 0.292, "with_the_glass_edges_from": {"r2scan": {"electron_barrier_ev": 0.704, "hole_barrier_ev": 2.312}, "hse06": {"electron_barrier_ev": 1.045, "hole_barrier_ev": 3.081}, "dielectric_dependent_pbe0_at_rest": {"electron_barrier_ev": 1.527, "hole_barrier_ev": 3.672}}, "partly_crystallised_but_counted_with_the_rest": {"stacks": "0 of 16", "cells_of_the_glass": "0 of 6"}, "estimate_for_four_sheets": {"how": "No such stack was calculated. Four free sheets' edges are placed by the potentials at their outermost sheet's atoms, in the monolayer's line-up. They are from a 6×6 k-mesh, which can widen the gap by about 0.1 eV.", "electron_barrier_ev": 1.455, "hole_barrier_ev": 3.518, "channel_gap_ev": 1.36}, "definitions": "The barrier for holes is the channel's valence edge less the insulator's, and that for electrons is the insulator's conduction edge less the channel's. By our own rule, the glass's valence edge passes over one filled level for every 20 anions, which in oxides usually puts it 0.2 to 0.7 eV under the highest, and with nitrogen can put it further. Its conduction edge passes over up to as many empty levels that are spread over fewer than ten atoms.", "run_times": ["r²SCAN and HSE06 on the channel in our DFT code, 2 runs (3 to 12 atoms): 17 to 235 s each on 16 vCPUs (AMD EPYC, Intel Xeon).", "melt, quench and vibrations of the glass with PET-MAD, 6 runs (110 atoms): 1,083 to 4,447 s each on 4 vCPUs (AMD EPYC, Intel Xeon).", "r²SCAN relaxation of the glass in our DFT code, 6 runs (110 atoms): 102 to 348 s each on 16 vCPUs (AMD EPYC, Intel Xeon).", "levels of the glass in our DFT code, once with HSE06 and twice with dielectric-dependent PBE0, 6 runs (110 atoms): 188 to 1,112 s each on 16 vCPUs (AMD EPYC, Intel Xeon).", "melt and quench of the film with PET-MAD, 16 runs (166 atoms): 1,392 to 5,990 s each on 4 vCPUs (AMD EPYC, Intel Xeon).", "relaxation of the sheet on the film with PET-MAD and D3, 16 runs (202 atoms): 452 to 1,607 s each on 4 vCPUs (AMD EPYC).", "r²SCAN+rVV10 relaxation of the stack in our DFT code, 16 runs (202 atoms): 108 to 509 s each on 16 vCPUs (AMD EPYC, Intel Xeon)."]}